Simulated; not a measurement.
{"material": "amorphous Ta₅₉Zr₄₁ oxide", "family": "amorphous high-κ oxides", "design": {"base": "Ta", "second": "Zr", "second_percent": 41, "third": null, "third_percent": 0, "fourth": null, "fourth_percent": 0, "nitrogen": 0}, "nominal_atomic_percent": {"O": 69.65, "Ta": 17.91, "Zr": 12.44}, "method": "The learned potential PET-MAD-S 1.6 cooled 6 melts of about 100 atoms (starting temperature 4300 to 4500 K) at 95 to 99 K/ps, with its pressure corrected to DFT's, to 45% of their starting temperature, and then to 300 K in a few ps. r²SCAN+rVV10 then relaxed each glass's atoms and volume at 0 K. Springs kept the hot anions from pairing. So fast a quench leaves more disorder than a real glass has, and the composition may really crystallise or unmix. VASP then calculated the cells in r²SCAN+rVV10 at one k-point, without spin. A cell counts as relaxed if no force is over 0.15 eV/Å. A learned potential proposes how the ions follow a strain or a field, and directions in which it slides are pinned. That can leave one cell's modulus a fifth too high. The moduli are Voigt's averages, an upper bound. Neighbours are counted within 1.32 times the cation's usual distance to its three nearest anions, and their means are over the cations. The mean bond length averages each kind of bond's median. The formation energy is from the elements' crystals and molecules, whose runs had their own cutoff and k-meshes, with no correction. The electrons' responses are plain r²SCAN's. The spectrum is of independent electrons on a finer mesh, with the empty bands raised by HSE06's shift. Tauc's line is fitted where α is 30,000 to 200,000 per cm, and no gap is given where it ends well below the cells' lowest transitions. The index is at 633 nm, from ε∞ in a finite field, with that spectrum's dispersion.", "check_against_measurements": {"summary": "Against measurements on dense films and bulk glasses of oxides and oxynitrides, this method's mean error, and its root-mean-square error in a change, were: density 1% low and 5% (45 cases); Young's modulus 18% low and 21% (29 cases); index 1% high and 3% (34 cases); dielectric constant κ 3% low and 37% (76 cases); Tauc gap 13% low and 23% (31 cases, and 1 with no value). Over amorphous materials of all sorts, they were 1% high and 2% for 50 bond lengths, and 1% high and 13% for 53 coordination numbers. No formation energy or thermal conductivity was compared.", "properties": {"density": {"bar": "met", "least_change_taken_as_resolved": "12%"}, "Young's modulus": {"bar": "missed, with an error in a change of 21% (23% among films), against a bar of 11% and 64% for predicting no change", "least_change_taken_as_resolved": "26%"}, "refractive index": {"bar": "missed, with an error in a change of 4.1% among films, against a bar of 3.5% and 19% for predicting no change", "least_change_taken_as_resolved": "7%"}, "dielectric constant κ": {"bar": "missed, with an error in a change of 37% (45% among films), against a bar of 15% and 90% for predicting no change", "least_change_taken_as_resolved": "57%"}, "Tauc gap": {"bar": "missed, with an error in a change of 23%, against a bar of 9% and 39% for predicting no change", "least_change_taken_as_resolved": "26%"}, "mean bond length": {"bar": "missed, with an error in a change of 2.7% among films, against a bar of 2% and 22% for predicting no change", "least_change_taken_as_resolved": "4%"}, "mean coordination number": {"bar": "missed, with an error in a change of 13% (15% among films), against a bar of 10% and 69% for predicting no change", "least_change_taken_as_resolved": "17%"}}}, "known_limit": "In the comparison with measurements, five of nine films with much La or Zr had a calculated κ of 1.6 to 1.8 times the measured one, though two of LaLuO₃ had a third too little. So a rise in κ that comes from adding either may not be real.", "density_g_per_cm3": {"mean": 6.828, "standard_error": 0.085, "cells": 6}, "youngs_modulus_gpa": {"mean": 105.956, "standard_error": 2.12, "cells": 5}, "refractive_index": {"mean": 2.134, "standard_error": 0.012, "cells": 4}, "static_dielectric_constant": {"mean": 19.971, "standard_error": 0.447, "cells": 4}, "tauc_gap_ev": {"mean": 4.768, "standard_error": 0.047, "cells": 4}, "mean_coordination": {"mean": 5.951, "standard_error": 0.051, "cells": 6}, "mean_bond_length_angstrom": {"mean": 2.036, "standard_error": 0.005, "cells": 6}, "formation_energy_ev_per_atom": {"mean": -3.253, "standard_error": 0.006, "cells": 6}, "reuss_lower_bound_on_youngs_modulus_gpa": 95.122, "neighbours": {"O": {"Ta": {"number": 1.471, "median_distance_angstrom": 1.971}, "Zr": {"number": 1.121, "median_distance_angstrom": 2.12}}, "Ta": {"O": {"number": 5.722, "median_distance_angstrom": 1.971}}, "Zr": {"O": {"number": 6.28, "median_distance_angstrom": 2.12}}}, "spectrum": {"note": "Near and below the gap it includes the defect states that so fast a quench leaves.", "photon_energy_ev": [3.8, 4.3, 4.8, 5.3, 5.8, 6.3, 6.8, 7.3, 7.8], "epsilon_2": [0.0, 0.0, 0.041, 0.662, 2.207, 4.162, 5.432, 5.78, 5.541]}, "notes_on_the_results": {"remarks": ["Cell 2 gave no elastic constants. They came out unstable, which this method's noise can cause.", "HSE06's highest filled and lowest empty levels at Γ, which may be a defect's, lie 4.78, 4.47, 4.62, 4.90 eV apart in the cells. It puts the six levels on each side of the gap 1.07 eV further apart, on average, than r²SCAN does.", "Tauc's line is fitted to the cells' mean r²SCAN spectrum of independent electrons, raised by that much, where α is 30,000 to 200,000 cm⁻¹. α first reaches 10,000 cm⁻¹ at 4.95 eV and 100,000 cm⁻¹ at 5.45 eV.", "The cells' own indices are 2.134, 2.102, 2.155, 2.145, and those cells' mean density is 6.869 g/cm³."]}, "run_times": ["melt and quench on the learned potential PET-MAD-S 1.6 (with VASP's single points, to correct its pressure), 6 runs (99 to 102 atoms): 4,902 to 6,253 s each on 4 vCPUs (AMD EPYC, Intel Xeon).", "r²SCAN+rVV10 relaxation in VASP, 6 runs (99 to 102 atoms): 491 to 1,187 s each on 16 vCPUs (AMD EPYC).", "r²SCAN response to a field in VASP, 4 runs (99 to 102 atoms): 1,424 to 2,882 s each on 16 vCPUs (AMD EPYC).", "r²SCAN+rVV10 force constants in VASP, 4 runs (99 to 102 atoms): 530 to 809 s each on 16 vCPUs (AMD EPYC).", "r²SCAN+rVV10 elastic constants in VASP, 5 runs (99 to 102 atoms): 790 to 1,266 s each on 16 vCPUs (AMD EPYC).", "HSE06 levels in VASP, 4 runs (99 to 102 atoms): 259 to 367 s each on 16 vCPUs (AMD EPYC).", "r²SCAN optical spectrum in VASP, 4 runs (99 to 102 atoms): 481 to 1,078 s each on 16 vCPUs (AMD EPYC, Intel Xeon).", "r²SCAN+rVV10 elastic constants in VASP, with no result: 1,421 s on 16 vCPUs (AMD EPYC)."]}